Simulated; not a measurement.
{"formula": "ZrMn3Rh4", "space_group": "Im-3m", "property": "relaxed structure and formation energy", "method": {"name": "r²SCAN", "program": "dft", "known_error": "On magnetic metals in our tests, it missed measured formation enthalpies by 0.08 eV per atom and volumes by 2% on average. Its competing phases and elements may have used any of our builds. Put on one zero, their energies agreed within 0.13 meV per atom in nine of ten, but about one magnetic run in fifty ended in another state."}, "notes": ["A learned potential took the relaxation's first steps, and DFT finished it. No distortion of lower symmetry was looked for, except any that an order of spins or orbitals brings, so the crystal may be unstable against one.", "The hull is built from a list of measured and predicted phases of these elements, in the same method. Most of those were relaxed by a learned potential and then loosely by DFT, which in a few left the potential's cell as it was.", "In our tests the cohesive energies of 22 transition metals missed by 0.4 eV per atom on average, and a compound carries its elements' errors in proportion.", "The states at the Fermi level are averaged over about 0.1 eV.", "The formation energy is relative to ω-Zr (lower in r²SCAN than its usual form), antiferromagnetic δ-Mn (lower in r²SCAN than its usual form) and fcc Rh.", "Our list of phases has no other structure of this formula, so none was compared.", "r²SCAN can give a metal moments that are too large, or that the real one lacks, and can choose the wrong order.", "r²SCAN's large moments on Mn made several metals' volumes over 5% too large in our tests."], "structure": {"cell": {"a": 6.205}, "sites": [["Zr", "2a", 0, 0, 0], ["Mn", "6b", 0, 0.5, 0.5], ["Rh", "8c", 0.25, 0.25, 0.25]], "relaxed_in": "r²SCAN", "before_relaxation": {"source": "a calculated one from the Alexandria database", "space_group": "Im-3m", "cell": {"a": 6.24}, "sites": [["Zr", "2a", 0, 0, 0], ["Mn", "6b", 0, 0.5, 0.5], ["Rh", "8c", 0.25, 0.25, 0.25]]}}, "values": {"formation_energy_eV_per_atom": -0.623, "energy_above_hull_meV_per_atom": 0, "cohesive_energy_eV_per_atom": 5.27, "band_gap_eV": 0.0, "states_at_fermi_level_per_eV_per_atom": 0.45, "unenhanced_sommerfeld_coefficient_mJ_per_K2_per_mol_of_atoms": 1.07, "density_g_per_cm3": 9.28, "volume_Å3_per_atom": 14.93, "magnetic_order": "ferromagnetic", "kind_of_order_is_decided_in_this_method": true, "net_moment_μB_per_formula_unit": 13.69, "dimensions_of_bonding": 3, "is_polar": false, "nearest_neighbours_Å": {"Mn–Rh": 2.69, "Zr–Rh": 2.69}, "neighbours": {"Zr": "8 Rh at 2.69 Å and 6 Mn at 3.10 Å", "Mn": "8 Rh at 2.69 Å, 2 Zr at 3.10 Å and 4 Mn at 3.10 Å", "Rh": "2 Zr at 2.69 Å, 6 Mn at 2.69 Å and 6 Rh at 3.10 Å"}, "lowest_mixture_of_other_formulas": [{"formula": "MnRh", "space_group": "Pm-3m", "share_of_atoms": 0.5, "formation_energy_eV_per_atom": -0.42, "structure_is_from": "the Materials Project"}, {"formula": "ZrMnRh2", "space_group": "Fm-3m", "share_of_atoms": 0.5, "formation_energy_eV_per_atom": -0.766, "structure_is_from": "the Materials Project"}], "energy_above_that_mixture_meV_per_atom": -30}, "run_times": {"relaxation_and_ground_state": ["The learned potential PET-OMat, first guess at the structure, which DFT may not use (8 atoms): 7 s on 4 vCPUs (AMD EPYC).", "r²SCAN single point, 6 runs (spin-polarised): from 9 s (8 atoms, 5×5×5 k-mesh) to 19 s (16 atoms, 256 k-points, light settings) on 4 vCPUs (AMD EPYC), summing to 81 s.", "r²SCAN single point, 4 runs (spin-polarised): from 11 s (16 atoms, 256 k-points, light settings) to 34 s (32 atoms, 128 k-points, light settings) on 16 vCPUs (AMD EPYC), summing to 86 s.", "r²SCAN relaxation (8 atoms, 7×7×7 k-mesh, spin-polarised, 4 steps): 16 s on 4 vCPUs (AMD EPYC).", "r²SCAN relaxation (16 atoms, 144 k-points, spin-polarised, 5 steps): 32 s on 16 vCPUs (Intel Xeon).", "r²SCAN single point with band energies (8 atoms, 9×9×9 k-mesh, bands at 72 k-points, spin-polarised): 25 s on 4 vCPUs (AMD EPYC).", "Together these used 40 vCPU-minutes."]}}